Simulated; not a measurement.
{"formula": "BiPO4", "space_group": "P2_1/c", "property": "shifts of the vibrations at Γ with pressure", "method": {"name": "harmonic modes at Γ, from force constants by perturbation theory in r²SCAN, in cells with 2% less and more volume, with the shape and atoms relaxed", "program": "The DFT code, with our own scripts for the modes and their slopes", "known_error": "In our tests on 14 insulators without moments, half of 62 measured slopes, all under 10 cm⁻¹ per GPa, were met within 0.4, and nine in ten within 1.1."}, "notes": ["A Grüneisen parameter is −d ln ν/d ln V, and a slope is that times the frequency over the bulk modulus, both at zero pressure and 0 K.", "In our tests, two codes' Grüneisen parameters differed by up to 0.15 for lines above 170 cm⁻¹, and mostly by up to 0.4 for those from 90 to 150, and none under 90 was compared. For a line near 90 cm⁻¹ that pressure softens fast, they were −5.9 and −4.4.", "Polar modes are taken at their transverse frequencies.", "The cell's angles change too, so the axes' changes needn't add up to the volume's.", "The vibrations are calculated without spin–orbit coupling, which can shift them with such heavy atoms.", "The remaining notes are on the crystal's structure and ground state.", "With spin–orbit coupling a gap in r²SCAN is usually too narrow, so it needn't be nearer the real one than the gap without."], "structure": {"cell": {"a": 6.486, "b": 6.966, "c": 8.172, "beta": 126.43}, "sites": [["Bi", "4e", 0.1979, 0.1429, 0.2858], ["P", "4e", 0.315, 0.6623, 0.2018], ["O", "4e", 0.1418, 0.6577, 0.6233], ["O", "4e", 0.1814, 0.5067, 0.2393], ["O", "4e", 0.3542, 0.6014, 0.0376], ["O", "4e", 0.4072, 0.2042, 0.1155]], "relaxed_in": "r²SCAN", "starting_structure": "a calculated one from the Materials Project"}, "values": {"highest_mode_slope_cm-1_per_GPa": 3.9, "highest_mode_gruneisen_parameter": 0.38, "least_gruneisen_parameter_of_modes_from_50_cm-1": null, "modes": [{"frequency_cm-1": 52, "symmetry": "Ag", "allowed_in": "Raman", "gruneisen_parameter": 5.0, "slope_cm-1_per_GPa": 2.5, "kinetic_energy_and_motion": "Bi 98%"}, {"frequency_cm-1": 60, "symmetry": "Au", "allowed_in": "infrared", "gruneisen_parameter": 5.7, "slope_cm-1_per_GPa": 3.2, "kinetic_energy_and_motion": "Bi 87%"}, {"frequency_cm-1": 64, "symmetry": "Ag", "allowed_in": "Raman", "gruneisen_parameter": 3.9, "slope_cm-1_per_GPa": 2.4, "kinetic_energy_and_motion": "Bi 98%"}, {"frequency_cm-1": 65, "symmetry": "Bu", "allowed_in": "infrared", "gruneisen_parameter": 8.2, "slope_cm-1_per_GPa": 5.1, "kinetic_energy_and_motion": "Bi 45%, O 39%, P 16%; stretches Bi–O"}, {"frequency_cm-1": 73, "symmetry": "Bg", "allowed_in": "Raman", "gruneisen_parameter": 2.2, "slope_cm-1_per_GPa": 1.5, "kinetic_energy_and_motion": "Bi 97%"}, {"frequency_cm-1": 86, "symmetry": "Au", "allowed_in": "infrared", "gruneisen_parameter": 1.2, "slope_cm-1_per_GPa": 1.0, "kinetic_energy_and_motion": "Bi 84%"}, {"frequency_cm-1": 89, "symmetry": "Bg", "allowed_in": "Raman", "gruneisen_parameter": 1.4, "slope_cm-1_per_GPa": 1.2, "kinetic_energy_and_motion": "Bi 82%, O 16%"}, {"frequency_cm-1": 98, "symmetry": "Ag", "allowed_in": "Raman", "gruneisen_parameter": -0.1, "slope_cm-1_per_GPa": -0.1, "kinetic_energy_and_motion": "Bi 87%"}, {"frequency_cm-1": 100, "symmetry": "Bu", "allowed_in": "infrared", "gruneisen_parameter": 1.2, "slope_cm-1_per_GPa": 1.1, "kinetic_energy_and_motion": "Bi 79%, O 16%"}, {"frequency_cm-1": 101, "symmetry": "Au", "allowed_in": "infrared", "gruneisen_parameter": null, "slope_cm-1_per_GPa": null, "kinetic_energy_and_motion": "Bi 48%, O 40%; stretches Bi–O"}, {"frequency_cm-1": 102, "symmetry": "Bg", "allowed_in": "Raman", "gruneisen_parameter": 1.2, "slope_cm-1_per_GPa": 1.1, "kinetic_energy_and_motion": "Bi 88%"}, {"frequency_cm-1": 130, "symmetry": "Ag", "allowed_in": "Raman", "gruneisen_parameter": 2.0, "slope_cm-1_per_GPa": 2.5, "kinetic_energy_and_motion": "O 71%, P 24%; shifts PO₄ groups"}, {"frequency_cm-1": 136, "symmetry": "Bg", "allowed_in": "Raman", "gruneisen_parameter": -0.1, "slope_cm-1_per_GPa": -0.1, "kinetic_energy_and_motion": "O 73%, Bi 24%; turns PO₄ groups"}, {"frequency_cm-1": 148, "symmetry": "Bu", "allowed_in": "infrared", "gruneisen_parameter": 1.7, "slope_cm-1_per_GPa": 2.4, "kinetic_energy_and_motion": "O 71%, Bi 19%"}, {"frequency_cm-1": 157, "symmetry": "Au", "allowed_in": "infrared", "gruneisen_parameter": 1.0, "slope_cm-1_per_GPa": 1.5, "kinetic_energy_and_motion": "O 78%, P 21%; shifts PO₄ groups"}, {"frequency_cm-1": 166, "symmetry": "Bu", "allowed_in": "infrared", "gruneisen_parameter": 2.4, "slope_cm-1_per_GPa": 3.8, "kinetic_energy_and_motion": "O 71%; shifts PO₄ groups"}, {"frequency_cm-1": 167, "symmetry": "Ag", "allowed_in": "Raman", "gruneisen_parameter": 1.6, "slope_cm-1_per_GPa": 2.5, "kinetic_energy_and_motion": "O 67%, P 28%; shifts PO₄ groups"}, {"frequency_cm-1": 174, "symmetry": "Bg", "allowed_in": "Raman", "gruneisen_parameter": 2.32, "slope_cm-1_per_GPa": 3.8, "kinetic_energy_and_motion": "O 86%; turns PO₄ groups"}, {"frequency_cm-1": 176, "symmetry": "Au", "allowed_in": "infrared", "gruneisen_parameter": 1.27, "slope_cm-1_per_GPa": 2.1, "kinetic_energy_and_motion": "O 76%, P 23%; shifts PO₄ groups"}, {"frequency_cm-1": 177, "symmetry": "Ag", "allowed_in": "Raman", "gruneisen_parameter": -0.35, "slope_cm-1_per_GPa": -0.6, "kinetic_energy_and_motion": "O 91%; turns PO₄ groups"}, {"frequency_cm-1": 178, "symmetry": "Ag", "allowed_in": "Raman", "gruneisen_parameter": 2.18, "slope_cm-1_per_GPa": 3.7, "kinetic_energy_and_motion": "O 85%; stretches Bi–O"}, {"frequency_cm-1": 187, "symmetry": "Bg", "allowed_in": "Raman", "gruneisen_parameter": 0.55, "slope_cm-1_per_GPa": 1.0, "kinetic_energy_and_motion": "O 86%; stretches Bi–O"}, {"frequency_cm-1": 195, "symmetry": "Bu", "allowed_in": "infrared", "gruneisen_parameter": 1.15, "slope_cm-1_per_GPa": 2.1, "kinetic_energy_and_motion": "O 88%; turns PO₄ groups"}, {"frequency_cm-1": 206, "symmetry": "Bg", "allowed_in": "Raman", "gruneisen_parameter": 1.47, "slope_cm-1_per_GPa": 2.9, "kinetic_energy_and_motion": "O 70%, P 27%; shifts PO₄ groups"}, {"frequency_cm-1": 209, "symmetry": "Au", "allowed_in": "infrared", "gruneisen_parameter": 0.71, "slope_cm-1_per_GPa": 1.4, "kinetic_energy_and_motion": "O 90%; turns PO₄ groups"}, {"frequency_cm-1": 221, "symmetry": "Bu", "allowed_in": "infrared", "gruneisen_parameter": 0.02, "slope_cm-1_per_GPa": 0.0, "kinetic_energy_and_motion": "O 88%; turns PO₄ groups"}, {"frequency_cm-1": 225, "symmetry": "Bg", "allowed_in": "Raman", "gruneisen_parameter": 2.35, "slope_cm-1_per_GPa": 5.0, "kinetic_energy_and_motion": "O 72%, P 28%; shifts PO₄ groups"}, {"frequency_cm-1": 228, "symmetry": "Au", "allowed_in": "infrared", "gruneisen_parameter": 1.44, "slope_cm-1_per_GPa": 3.1, "kinetic_energy_and_motion": "O 93%; turns PO₄ groups"}, {"frequency_cm-1": 237, "symmetry": "Ag", "allowed_in": "Raman", "gruneisen_parameter": 0.42, "slope_cm-1_per_GPa": 0.9, "kinetic_energy_and_motion": "O 86%; turns PO₄ groups"}, {"frequency_cm-1": 256, "symmetry": "Au", "allowed_in": "infrared", "gruneisen_parameter": 1.58, "slope_cm-1_per_GPa": 3.8, "kinetic_energy_and_motion": "O 94%; turns PO₄ groups"}, {"frequency_cm-1": 262, "symmetry": "Bu", "allowed_in": "infrared", "gruneisen_parameter": 0.9, "slope_cm-1_per_GPa": 2.2, "kinetic_energy_and_motion": "O 98%; turns PO₄ groups"}, {"frequency_cm-1": 274, "symmetry": "Bg", "allowed_in": "Raman", "gruneisen_parameter": 0.8, "slope_cm-1_per_GPa": 2.1, "kinetic_energy_and_motion": "O 87%; turns PO₄ groups"}, {"frequency_cm-1": 282, "symmetry": "Ag", "allowed_in": "Raman", "gruneisen_parameter": 1.22, "slope_cm-1_per_GPa": 3.3, "kinetic_energy_and_motion": "O 98%; turns PO₄ groups"}, {"frequency_cm-1": 372, "symmetry": "Bu", "allowed_in": "infrared", "gruneisen_parameter": 0.65, "slope_cm-1_per_GPa": 2.3, "kinetic_energy_and_motion": "O 99%; bends PO₄ groups"}, {"frequency_cm-1": 382, "symmetry": "Au", "allowed_in": "infrared", "gruneisen_parameter": 0.44, "slope_cm-1_per_GPa": 1.6, "kinetic_energy_and_motion": "O 96%; bends PO₄ groups"}, {"frequency_cm-1": 384, "symmetry": "Bg", "allowed_in": "Raman", "gruneisen_parameter": 0.63, "slope_cm-1_per_GPa": 2.3, "kinetic_energy_and_motion": "O 100%; bends PO₄ groups"}, {"frequency_cm-1": 401, "symmetry": "Ag", "allowed_in": "Raman", "gruneisen_parameter": 0.6, "slope_cm-1_per_GPa": 2.3, "kinetic_energy_and_motion": "O 99%; bends PO₄ groups"}, {"frequency_cm-1": 455, "symmetry": "Ag", "allowed_in": "Raman", "gruneisen_parameter": 0.41, "slope_cm-1_per_GPa": 1.8, "kinetic_energy_and_motion": "O 95%; bends PO₄ groups"}, {"frequency_cm-1": 467, "symmetry": "Au", "allowed_in": "infrared", "gruneisen_parameter": 0.37, "slope_cm-1_per_GPa": 1.6, "kinetic_energy_and_motion": "O 91%; bends PO₄ groups"}, {"frequency_cm-1": 482, "symmetry": "Bu", "allowed_in": "infrared", "gruneisen_parameter": 0.46, "slope_cm-1_per_GPa": 2.1, "kinetic_energy_and_motion": "O 94%; bends PO₄ groups"}, {"frequency_cm-1": 488, "symmetry": "Bg", "allowed_in": "Raman", "gruneisen_parameter": 0.55, "slope_cm-1_per_GPa": 2.5, "kinetic_energy_and_motion": "O 95%; bends PO₄ groups"}, {"frequency_cm-1": 519, "symmetry": "Au", "allowed_in": "infrared", "gruneisen_parameter": 0.06, "slope_cm-1_per_GPa": 0.3, "kinetic_energy_and_motion": "O 78%, P 22%; bends PO₄ groups"}, {"frequency_cm-1": 519, "symmetry": "Ag", "allowed_in": "Raman", "gruneisen_parameter": 0.11, "slope_cm-1_per_GPa": 0.6, "kinetic_energy_and_motion": "O 77%, P 23%; bends PO₄ groups"}, {"frequency_cm-1": 537, "symmetry": "Bu", "allowed_in": "infrared", "gruneisen_parameter": 0.28, "slope_cm-1_per_GPa": 1.4, "kinetic_energy_and_motion": "O 72%, P 28%; bends PO₄ groups"}, {"frequency_cm-1": 547, "symmetry": "Au", "allowed_in": "infrared", "gruneisen_parameter": 0.23, "slope_cm-1_per_GPa": 1.2, "kinetic_energy_and_motion": "O 80%, P 19%; bends PO₄ groups"}, {"frequency_cm-1": 550, "symmetry": "Ag", "allowed_in": "Raman", "gruneisen_parameter": 0.22, "slope_cm-1_per_GPa": 1.1, "kinetic_energy_and_motion": "O 73%, P 27%; bends PO₄ groups"}, {"frequency_cm-1": 552, "symmetry": "Bg", "allowed_in": "Raman", "gruneisen_parameter": 0.11, "slope_cm-1_per_GPa": 0.6, "kinetic_energy_and_motion": "O 80%, P 20%; bends PO₄ groups"}, {"frequency_cm-1": 558, "symmetry": "Bu", "allowed_in": "infrared", "gruneisen_parameter": 0.19, "slope_cm-1_per_GPa": 1.0, "kinetic_energy_and_motion": "O 82%, P 17%; bends PO₄ groups"}, {"frequency_cm-1": 565, "symmetry": "Bg", "allowed_in": "Raman", "gruneisen_parameter": 0.32, "slope_cm-1_per_GPa": 1.7, "kinetic_energy_and_motion": "O 79%, P 20%; bends PO₄ groups"}, {"frequency_cm-1": 586, "symmetry": "Bu", "allowed_in": "infrared", "gruneisen_parameter": 0.26, "slope_cm-1_per_GPa": 1.4, "kinetic_energy_and_motion": "O 67%, P 33%; bends PO₄ groups"}, {"frequency_cm-1": 591, "symmetry": "Ag", "allowed_in": "Raman", "gruneisen_parameter": 0.28, "slope_cm-1_per_GPa": 1.6, "kinetic_energy_and_motion": "O 70%, P 29%; bends PO₄ groups"}, {"frequency_cm-1": 597, "symmetry": "Bg", "allowed_in": "Raman", "gruneisen_parameter": 0.34, "slope_cm-1_per_GPa": 1.9, "kinetic_energy_and_motion": "O 73%, P 26%; bends PO₄ groups"}, {"frequency_cm-1": 601, "symmetry": "Au", "allowed_in": "infrared", "gruneisen_parameter": 0.33, "slope_cm-1_per_GPa": 1.9, "kinetic_energy_and_motion": "O 70%, P 30%; bends PO₄ groups"}, {"frequency_cm-1": 917, "symmetry": "Bu", "allowed_in": "infrared", "gruneisen_parameter": 0.88, "slope_cm-1_per_GPa": 7.7, "kinetic_energy_and_motion": "O 73%, P 27%; stretches P–O"}, {"frequency_cm-1": 930, "symmetry": "Au", "allowed_in": "infrared", "gruneisen_parameter": 0.85, "slope_cm-1_per_GPa": 7.5, "kinetic_energy_and_motion": "O 69%, P 31%; stretches P–O antisymmetrically"}, {"frequency_cm-1": 931, "symmetry": "Ag", "allowed_in": "Raman", "gruneisen_parameter": 0.9, "slope_cm-1_per_GPa": 7.9, "kinetic_energy_and_motion": "O 73%, P 27%; stretches P–O antisymmetrically"}, {"frequency_cm-1": 946, "symmetry": "Au", "allowed_in": "infrared", "gruneisen_parameter": 0.48, "slope_cm-1_per_GPa": 4.3, "kinetic_energy_and_motion": "O 85%, P 15%; stretches P–O"}, {"frequency_cm-1": 947, "symmetry": "Bg", "allowed_in": "Raman", "gruneisen_parameter": 0.59, "slope_cm-1_per_GPa": 5.3, "kinetic_energy_and_motion": "O 95%; stretches P–O"}, {"frequency_cm-1": 952, "symmetry": "Bu", "allowed_in": "infrared", "gruneisen_parameter": 0.54, "slope_cm-1_per_GPa": 4.9, "kinetic_energy_and_motion": "O 83%, P 17%; stretches P–O"}, {"frequency_cm-1": 968, "symmetry": "Ag", "allowed_in": "Raman", "gruneisen_parameter": 0.53, "slope_cm-1_per_GPa": 4.8, "kinetic_energy_and_motion": "O 91%; stretches P–O"}, {"frequency_cm-1": 986, "symmetry": "Ag", "allowed_in": "Raman", "gruneisen_parameter": 0.51, "slope_cm-1_per_GPa": 4.7, "kinetic_energy_and_motion": "O 58%, P 42%; stretches P–O antisymmetrically"}, {"frequency_cm-1": 988, "symmetry": "Bg", "allowed_in": "Raman", "gruneisen_parameter": 0.66, "slope_cm-1_per_GPa": 6.2, "kinetic_energy_and_motion": "O 63%, P 37%; stretches P–O antisymmetrically"}, {"frequency_cm-1": 993, "symmetry": "Bu", "allowed_in": "infrared", "gruneisen_parameter": 0.36, "slope_cm-1_per_GPa": 3.4, "kinetic_energy_and_motion": "O 61%, P 39%; stretches P–O antisymmetrically"}, {"frequency_cm-1": 995, "symmetry": "Au", "allowed_in": "infrared", "gruneisen_parameter": 0.48, "slope_cm-1_per_GPa": 4.5, "kinetic_energy_and_motion": "O 60%, P 40%; stretches P–O antisymmetrically"}, {"frequency_cm-1": 1017, "symmetry": "Bg", "allowed_in": "Raman", "gruneisen_parameter": 0.44, "slope_cm-1_per_GPa": 4.2, "kinetic_energy_and_motion": "O 57%, P 43%; stretches P–O antisymmetrically"}, {"frequency_cm-1": 1044, "symmetry": "Ag", "allowed_in": "Raman", "gruneisen_parameter": 0.31, "slope_cm-1_per_GPa": 3.1, "kinetic_energy_and_motion": "O 56%, P 44%; stretches P–O antisymmetrically"}, {"frequency_cm-1": 1049, "symmetry": "Bg", "allowed_in": "Raman", "gruneisen_parameter": 0.36, "slope_cm-1_per_GPa": 3.6, "kinetic_energy_and_motion": "O 55%, P 45%; stretches P–O antisymmetrically"}, {"frequency_cm-1": 1058, "symmetry": "Bu", "allowed_in": "infrared", "gruneisen_parameter": 0.36, "slope_cm-1_per_GPa": 3.6, "kinetic_energy_and_motion": "O 57%, P 43%; stretches P–O antisymmetrically"}, {"frequency_cm-1": 1068, "symmetry": "Au", "allowed_in": "infrared", "gruneisen_parameter": 0.38, "slope_cm-1_per_GPa": 3.9, "kinetic_energy_and_motion": "O 58%, P 42%; stretches P–O antisymmetrically"}], "bulk_modulus_GPa": 105, "percent_change_of_axes_for_1_percent_of_volume": {"a": 0.25, "b": 0.34, "c": 0.2}}, "measured": ["Measured: bulk modulus 101 GPa (monazite-type monoclinic (phase II), 300 K, high-pressure powder XRD).", "Measured: bulk modulus 117 GPa (high-pressure powder X-ray diffraction)."], "ground_state": {"method": "r²SCAN", "program": "dft", "energy_above_hull_meV_per_atom": 0, "magnetic_order": "none"}, "notes_on_the_results": {"notes": ["The line at 101 cm⁻¹ moves too unevenly on the two sides to have a single slope. Squeezing and stretching give Grüneisen parameters of 4.79 and 2.87. Any other figure for such a line is the mean of the two sides', and counts as no value.", "A separate calculation of its harmonic spectrum, by frozen waves, found no imaginary mode at its own wavevectors.", "The remaining notes are on the crystal's structure and ground state.", "Without spin–orbit coupling, a wide gap in r²SCAN of an oxide of Bi is typically within about 10% of the measured edge of absorption."]}, "run_times": {"this_property": ["r²SCAN relaxation in a fixed cell, 7 runs (24 atoms, 144 k-points): from 24 s (3 steps) to 46 s (5 steps) on 16 vCPUs, summing to 4.5 min.", "r²SCAN DFPT Γ-point phonons with their ground state, 3 runs (24 atoms, 36 k-points): 29 to 59 s each on 16 vCPUs, summing to 2.0 min.", "Together these used 1.7 vCPU-hours."]}}